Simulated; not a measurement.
{"formula": "SbPSe3", "space_group": "Pnma", "property": "Bader charges", "method": {"name": "r²SCAN+rVV10, with Bader's analysis of the density", "program": "our DFT code", "known_error": "In our tests on over 100 crystals, our DFT code's and VASP's mean charges of an element differed by 0.01 e in the median, and by about 0.3 e at most, in perchlorates, where our DFT code's match a calculation with all the electrons."}, "notes": ["Sites are numbered by element in the order of the structure's list, and are given only where an element's atoms differ by 0.05 e or more.", "A Bader charge is not an oxidation state: in a salt it's usually smaller, and in an alloy it also counts how the atoms share the space.", "Our own script averages the atoms' charges, and gives any maximum of the density on a bond between two like atoms of a non-metal or metalloid to those atoms.", "The values leave out spin–orbit coupling."], "caution": "The crystal's structure or ground state is in some doubt; see the notes after the results.", "structure": {"cell": {"a": 9.251, "b": 3.777, "c": 14.223}, "sites": [["Sb", "4c", 0.0451, 0.25, 0.1405], ["P", "4c", 0.1398, 0.25, 0.5438], ["Se", "4c", 0.0147, 0.25, 0.3935], ["Se", "4c", 0.1773, 0.25, 0.9774], ["Se", "4c", 0.2833, 0.25, 0.7119]], "relaxed_in": "r²SCAN+rVV10", "starting_structure": "a calculated one from the Alexandria database"}, "values": {"mean_charges_e": {"Sb": 0.93, "P": 0.45, "Se": -0.46}, "charges_of_unlike_sites_e": {"Se1": -0.3, "Se2": -0.53, "Se3": -0.56}, "mean_basin_volumes_Å3": {"Sb": 25.5, "P": 15.3, "Se": 27.8}}, "ground_state": {"method": "r²SCAN+rVV10", "program": "our DFT code", "energy_above_hull_meV_per_atom": 92, "magnetic_order": "none"}, "notes_on_the_results": {"notes": ["The remaining notes are on the crystal's structure and ground state.", "In r²SCAN+rVV10, a gap as narrow as this crystal's is often half the real one, or less."]}, "run_times": {"this_property": ["Our DFT code, r²SCAN+rVV10 single point with Bader charges (20 atoms, 84 k-points): 22 s on 16 vCPUs (AMD EPYC)."]}}